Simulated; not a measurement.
{"formula": "Mg4Cu", "space_group": "I4/m", "property": "optical response and colour of a metal", "method": {"name": "r²SCAN", "program": "dft", "known_error": "In our tests on 21 metals, its reflectance near 633 nm missed the measured one by 4 percentage points in the median, but by 19 to 28 in copper, TiN and AuAl₂, and in an earlier test by 38 in VN."}, "notes": ["The spectrum is that of independent particles, without local fields or spin–orbit coupling. The free electrons' damping isn't calculated, but taken as 0.1 eV. The transitions between bands are smeared by 0.1 eV, and their lifetimes, which would smooth peaks and dips, are left out.", "A reflectance is a flat surface's at normal incidence, and the colour is that of its mirror reflection in daylight. They and ε are means over polarisations. The film is free-standing and has that mean ε, and the sunlight is AM1.5G. The sphere is far smaller than the wavelength, and a value for a range is a mean over photon energy.", "r²SCAN puts the filled d bands of Cu too high, so any transitions from them begin too low, in a true metal by some tenths of an eV.", "The lowest plasmon is taken as the first energy at which ε₁ rises through zero with an ε₂ under 2, or under 5 if that zero is sharp. The strongest peak of energy loss can lie far higher. Over 8 eV ε₁ often grazes zero, so the plasmon can be many eV wide, and another zero could have counted. Its energy hasn't been tested against measurement."], "structure": {"cell": {"a": 7.815, "c": 3.184}, "sites": [["Mg", "8h", 0.229, 0.4219, 0], ["Cu", "2a", 0, 0, 0]], "relaxed_in": "r²SCAN", "starting_structure": "a calculated one from the Alexandria database"}, "values": {"unscreened_plasma_energy_of_free_electrons_eV": 6.83, "least_unscreened_plasma_energy_over_polarisations_eV": 6.37, "polarisation_of_plasmon_and_onset": "none, as they are those of the mean ε", "lowest_plasmon_eV": 11.35, "interband_onset_eV": null, "reflectance_percent": {"450 nm": 88, "550 nm": 87, "633 nm": 86, "650 nm": 86}, "permittivity_at_633_nm": {"ε1": -32, "ε2": 16}, "interband_ε2": {"0.5 eV": 91, "0.75 eV": 70, "1 eV": 60, "1.25 eV": 46, "1.5 eV": 38, "2 eV": 14, "3 eV": 3.1, "5 eV": 1.3}, "plasmonic_quality_−ε1/ε2_at_633_nm": 2.0, "colour_CIELAB": {"L*": 95, "a*": 0, "b*": -1, "C*": 1}, "sunlight_absorbed_by_an_opaque_piece_percent": 15, "daylight_through_a_10_nm_film_percent": 20, "width_of_hyperbolic_range_eV": 0.0, "absorption_of_a_small_sphere_in_water_um2_per_um3": {"400 to 700 nm": 6.0, "700 to 1350 nm": 1.8}, "mean_interband_ε2_from_800_to_2500_nm": 57}, "ground_state": {"method": "r²SCAN", "program": "dft", "energy_above_hull_meV_per_atom": 44, "magnetic_order": "none"}, "notes_on_the_results": {"notes": ["The free electrons' plasma energy is 6.83 eV (7.0 across c and 6.4 along c). With the transitions between bands, the lowest plasmon lies at 11.35 eV, where the mean ε₁ rises through zero and ε₂, with the free electrons' part, is 0.25.", "The mean ε₂ of the transitions between bands is already over 1 at 0.3 eV, the lowest energy that is looked at, so no onset is given. A clear window, in which it stays under 1 just above the plasmon, is looked for only where the plasmon lies under 5 eV.", "At 633 nm, depending on the polarisation, it reflects 88% across c and 83% along c, a contrast of 4 points by the unrounded values.", "The absorption of a small sphere of it in water has no strong, clear peak between 0.5 and 5 eV, but rises to 338 μm² per μm³ by 5 eV. The sphere's plasmon needs ε₁ near −3.5 and a small ε₂."]}, "run_times": {"this_property": ["r²SCAN single point with independent-particle optics (5 atoms, 648 k-points, 60 bands, k·p interpolation between the k-points): 55 s on 4 vCPUs (AMD EPYC)."]}}